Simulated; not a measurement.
{"material": "amorphous Si₇₈La₂₂ oxynitride with 64% N", "family": "silicate glasses and oxynitrides", "design": {"base": "Si", "second": "La", "second_percent": 22, "third": null, "third_percent": 0, "fourth": null, "fourth_percent": 0, "nitrogen": 64}, "nominal_atomic_percent": {"La": 9.05, "N": 37.68, "O": 21.2, "Si": 32.07}, "method": "One cell of this glass, which learned potentials quenched from the melt and DFT then relaxed. One cell's values scatter about the glass's. Springs kept the hot anions from pairing. So fast a quench leaves more disorder than a real glass has, and the composition may really crystallise or unmix. VASP then calculated the cells in r²SCAN+rVV10 at one k-point, without spin. A cell counts as relaxed if no force is over 0.15 eV/Å. A learned potential proposes how the ions follow a strain or a field, and directions in which it slides are pinned. That can leave one cell's modulus a fifth too high. The moduli are Voigt's averages, an upper bound. Neighbours are counted within 1.32 times the cation's usual distance to its three nearest anions, and their means are over the cations. The mean bond length averages each kind of bond's median. The formation energy is from the elements' crystals and molecules, whose runs had their own cutoff and k-meshes, with no correction. The electrons' responses are plain r²SCAN's. The spectrum is of independent electrons on a finer mesh, with the empty bands raised by HSE06's shift. Tauc's line is fitted where α is 30,000 to 200,000 per cm, and no gap is given where it ends well below the cells' lowest transitions. The index is at 633 nm, from ε∞ in a finite field, with that spectrum's dispersion.", "check_against_measurements": {"summary": "Against measurements on dense films and bulk glasses of oxides and oxynitrides, this method's mean error, and its root-mean-square error in a change, were: density 1% low and 5% (45 cases); Young's modulus 18% low and 21% (29 cases); index 1% high and 3% (34 cases); dielectric constant κ 3% low and 37% (76 cases); Tauc gap 13% low and 23% (31 cases, and 1 with no value). Over amorphous materials of all sorts, they were 1% high and 2% for 50 bond lengths, and 1% high and 13% for 53 coordination numbers. No formation energy or thermal conductivity was compared.", "properties": {"density": {"bar": "met", "least_change_taken_as_resolved": "12%"}, "Young's modulus": {"bar": "missed, with an error in a change of 21% (23% among films), against a bar of 11% and 64% for predicting no change", "least_change_taken_as_resolved": "26%"}, "refractive index": {"bar": "missed, with an error in a change of 4.1% among films, against a bar of 3.5% and 19% for predicting no change", "least_change_taken_as_resolved": "7%"}, "dielectric constant κ": {"bar": "missed, with an error in a change of 37% (45% among films), against a bar of 15% and 90% for predicting no change", "least_change_taken_as_resolved": "45%"}, "Tauc gap": {"bar": "missed, with an error in a change of 23%, against a bar of 9% and 39% for predicting no change", "least_change_taken_as_resolved": "26%"}, "mean bond length": {"bar": "missed, with an error in a change of 2.7% among films, against a bar of 2% and 22% for predicting no change", "least_change_taken_as_resolved": "4%"}, "mean coordination number": {"bar": "missed, with an error in a change of 13% (15% among films), against a bar of 10% and 69% for predicting no change", "least_change_taken_as_resolved": "17%"}}}, "atoms_in_the_cell": {"La": 9, "N": 37, "O": 22, "Si": 32}, "density_g_per_cm3": 3.852, "youngs_modulus_gpa": 155.094, "mean_coordination": 4.561, "mean_bond_length_angstrom": 1.977, "formation_energy_ev_per_atom": -1.938, "bulk_modulus_gpa": 115.516, "shear_modulus_gpa": 60.762, "failures": [], "structure_from_the_learned_potential": {"cubic_cell_side_angstrom": 10.926, "positions_angstrom": {"La": [[2.249, 3.177, 5.136], [5.463, 2.68, 2.761], [3.901, 10.781, 5.695], [6.925, 5.208, 9.89], [0.789, 9.346, 0.323], [6.494, 6.871, 2.228], [1.009, 3.399, 1.343], [6.595, 0.87, 8.111], [4.293, 10.02, 1.999]], "N": [[6.03, 5.566, 7.705], [9.689, 2.643, 2.076], [2.924, 2.665, 10.432], [10.154, 4.6, 7.866], [6.708, 8.187, 6.931], [10.889, 2.348, 6.45], [5.282, 1.093, 0.657], [7.054, 2.98, 0.956], [1.858, 6.777, 3.594], [2.986, 8.806, 4.962], [10.137, 6.25, 3.535], [1.99, 9.344, 8.336], [4.966, 6.652, 5.414], [10.541, 10.479, 9.447], [9.222, 4.261, 10.755], [8.496, 9.14, 5.032], [1.698, 0.82, 4.898], [6.088, 3.815, 5.413], [8.109, 7.16, 9.217], [7.876, 0.817, 10.118], [1.49, 9.686, 2.775], [3.062, 10.775, 10.558], [0.985, 4.749, 10.079], [1.34, 6.604, 8.147], [7.943, 0.424, 1.966], [10.643, 10.519, 6.603], [1.862, 3.709, 7.829], [2.858, 5.399, 1.248], [2.551, 7.355, 10.226], [4.018, 4.706, 3.603], [10.674, 7.306, 10.596], [4.229, 7.484, 2.801], [8.841, 9.266, 0.151], [10.307, 0.702, 3.905], [8.974, 4.202, 5.152], [1.716, 0.837, 8.055], [10.878, 8.406, 4.745]], "O": [[9.583, 8.116, 7.205], [8.932, 8.622, 2.556], [0.87, 5.282, 5.761], [5.637, 9.002, 4.504], [4.46, 0.833, 3.584], [10.808, 2.484, 9.29], [8.094, 9.81, 8.454], [7.931, 6.713, 4.234], [8.114, 6.656, 0.741], [7.734, 2.034, 4.064], [8.011, 4.675, 2.605], [3.676, 5.083, 9.535], [6.483, 9.152, 1.639], [8.187, 2.624, 6.783], [3.984, 4.38, 6.361], [4.332, 0.041, 8.107], [4.098, 7.618, 7.816], [1.682, 1.374, 2.184], [5.568, 2.942, 8.193], [6.472, 10.789, 6.043], [1.025, 4.222, 3.548], [5.216, 6.43, 0.176]], "Si": [[8.799, 5.334, 3.895], [8.984, 7.535, 10.619], [4.812, 5.019, 5.025], [9.618, 3.535, 6.612], [0.871, 2.284, 7.991], [7.088, 1.318, 0.581], [0.84, 5.194, 7.398], [8.898, 10.419, 9.801], [9.324, 7.875, 3.96], [4.336, 7.915, 4.443], [3.815, 1.342, 10.807], [5.468, 7.006, 7.059], [8.041, 9.65, 1.626], [3.212, 6.074, 2.732], [8.114, 8.204, 7.958], [8.997, 1.414, 2.994], [7.635, 3.133, 5.273], [2.505, 3.969, 9.465], [1.001, 6.486, 9.914], [0.676, 5.717, 4.11], [1.109, 0.355, 3.306], [6.902, 9.284, 5.59], [1.55, 8.466, 4.029], [2.615, 7.737, 8.476], [9.933, 9.12, 5.963], [3.64, 6.109, 10.873], [2.916, 10.739, 8.856], [5.453, 4.115, 7.147], [0.571, 10.403, 8.093], [0.078, 0.853, 5.495], [8.592, 3.636, 1.286], [10.342, 4.056, 9.575]]}}, "structure_relaxed_by_dft": {"cubic_cell_side_angstrom": 10.919, "positions_angstrom": {"La": [[2.243, 3.164, 5.095], [5.474, 2.7, 2.777], [3.881, 10.792, 5.716], [6.911, 5.199, 9.89], [0.82, 9.352, 0.32], [6.517, 6.9, 2.236], [0.967, 3.408, 1.312], [6.599, 0.855, 8.134], [4.284, 10.031, 2.029]], "N": [[6.029, 5.57, 7.705], [9.67, 2.657, 2.097], [2.902, 2.653, 10.399], [10.149, 4.607, 7.85], [6.706, 8.184, 6.927], [10.884, 2.345, 6.433], [5.28, 1.086, 0.661], [7.049, 2.982, 0.937], [1.853, 6.781, 3.582], [2.99, 8.829, 4.922], [10.113, 6.246, 3.539], [1.996, 9.344, 8.337], [4.931, 6.643, 5.423], [10.555, 10.472, 9.459], [9.234, 4.252, 10.752], [8.485, 9.143, 5.035], [1.696, 0.805, 4.891], [6.096, 3.813, 5.411], [8.121, 7.137, 9.216], [7.88, 0.798, 10.12], [1.497, 9.688, 2.748], [3.037, 10.771, 10.575], [0.991, 4.739, 10.048], [1.344, 6.605, 8.137], [7.954, 0.425, 1.961], [10.626, 10.507, 6.606], [1.866, 3.719, 7.803], [2.841, 5.393, 1.238], [2.562, 7.347, 10.213], [4.008, 4.692, 3.597], [10.686, 7.291, 10.611], [4.237, 7.465, 2.799], [8.844, 9.243, 0.159], [10.303, 0.692, 3.899], [8.97, 4.192, 5.147], [1.72, 0.837, 8.034], [10.867, 8.416, 4.722]], "O": [[9.581, 8.084, 7.185], [8.844, 8.577, 2.564], [0.869, 5.274, 5.739], [5.632, 8.997, 4.507], [4.421, 0.888, 3.617], [10.795, 2.48, 9.259], [8.115, 9.787, 8.452], [7.906, 6.699, 4.265], [8.121, 6.611, 0.741], [7.737, 2.015, 4.072], [7.963, 4.662, 2.622], [3.69, 5.072, 9.529], [6.455, 9.17, 1.604], [8.185, 2.612, 6.787], [3.991, 4.337, 6.36], [4.333, 0.07, 8.131], [4.099, 7.633, 7.806], [1.668, 1.401, 2.178], [5.604, 2.947, 8.205], [6.453, 10.799, 6.046], [1.038, 4.229, 3.523], [5.222, 6.411, 0.19]], "Si": [[8.775, 5.329, 3.9], [8.995, 7.51, 10.62], [4.803, 5.008, 5.021], [9.62, 3.534, 6.602], [0.884, 2.289, 7.967], [7.083, 1.314, 0.583], [0.845, 5.197, 7.38], [8.909, 10.402, 9.803], [9.296, 7.864, 3.972], [4.331, 7.909, 4.44], [3.804, 1.348, 10.812], [5.466, 7.005, 7.056], [8.024, 9.648, 1.616], [3.206, 6.064, 2.723], [8.117, 8.18, 7.952], [8.995, 1.408, 2.998], [7.634, 3.119, 5.272], [2.51, 3.964, 9.439], [1.012, 6.475, 9.911], [0.672, 5.721, 4.098], [1.11, 0.362, 3.295], [6.893, 9.293, 5.595], [1.548, 8.47, 4.009], [2.614, 7.737, 8.47], [9.925, 9.107, 5.956], [3.643, 6.101, 10.864], [2.91, 10.747, 8.869], [5.47, 4.113, 7.152], [0.572, 10.398, 8.09], [0.076, 0.843, 5.491], [8.579, 3.638, 1.287], [10.335, 4.056, 9.55]]}}, "run_times": ["melt and quench on the learned potential PET-MAD-S 1.6 (with VASP's single points, to correct its pressure), 6 runs (97 to 102 atoms): 4,381 to 5,359 s each on 4 vCPUs (AMD EPYC, Intel Xeon).", "r²SCAN+rVV10 relaxation in VASP, 6 runs (97 to 102 atoms): 341 to 1,102 s each on 16 vCPUs (AMD EPYC, Intel Xeon).", "r²SCAN response to a field in VASP, 4 runs (97 to 102 atoms): 1,510 to 3,032 s each on 16 vCPUs (AMD EPYC, Intel Xeon).", "r²SCAN+rVV10 force constants in VASP, 4 runs (97 to 102 atoms): 523 to 831 s each on 16 vCPUs (AMD EPYC, Intel Xeon).", "r²SCAN+rVV10 elastic constants in VASP, 6 runs (97 to 102 atoms): 756 to 1,395 s each on 16 vCPUs (AMD EPYC, Intel Xeon).", "HSE06 levels in VASP, 4 runs (97 to 102 atoms): 210 to 361 s each on 16 vCPUs (AMD EPYC, Intel Xeon).", "r²SCAN optical spectrum in VASP, 4 runs (97 to 102 atoms): 450 to 1,185 s each on 16 vCPUs (AMD EPYC, Intel Xeon)."]}